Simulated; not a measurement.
{"material": "amorphous As₁₄Se₅₉Te₂₇", "nominal_atomic_percent": {"As": 14.0, "Se": 59.0, "Te": 27.0}, "how_its_cells_were_made": "A learned potential (a NEP) cooled 6 melts of about 100 atoms (starting temperature 1200 K) at 0.7 K/ps, under 0.3 GPa, and another, PET-MAD, annealed them. VASP, in r²SCAN+rVV10 without spin, then relaxed each glass's atoms and volume at 0 K. The melts were cooled under a load, which was chosen to bring six trial glasses near their measured densities. So fast a quench leaves more disorder than a real glass has, and the composition may really crystallise or unmix.", "cell": "Number 1 of 6. One cell's values scatter about the glass's.", "atoms_in_the_cell": {"As": 14, "Se": 59, "Te": 27}, "structure": {"method": "A learned potential's quench, last relaxed in r²SCAN+rVV10 by our DFT code.", "cubic_cell_side_angstrom": 14.756, "positions_angstrom": {"As": [[7.51, 12.25, 3.03], [3.5, 12.87, 9.47], [6.95, 13.59, 10.91], [0.03, 2.05, 2.02], [2.46, 3.57, 4.1], [3.98, 1.46, 13.9], [8.31, 4.81, 5.72], [9.77, 0.09, 1.64], [14.22, 1.68, 6.98], [10.59, 11.37, 12.46], [12.38, 9.83, 4.23], [1.12, 9.14, 3.53], [14.14, 5.33, 14.2], [9.1, 3.9, 10.24]], "Se": [[12.5, 2.97, 5.92], [12.22, 9.65, 6.66], [8.58, 12.34, 9.63], [1.23, 1.51, 4.07], [14.61, 7.68, 14.38], [11.21, 9.17, 13.2], [0.98, 14.69, 1.25], [5.33, 6.38, 1.56], [7.83, 1.31, 2.45], [10.8, 13.3, 7.25], [13.63, 4.28, 4.28], [7.72, 6.15, 2.08], [0.84, 5.04, 5.25], [3.59, 10.42, 1.03], [12.5, 12.71, 0.51], [12.68, 10.73, 10.08], [7.06, 12.26, 5.41], [12.95, 4.84, 12.1], [9.87, 12.98, 3.2], [10.75, 4.74, 8.69], [10.37, 8.56, 3.78], [13.14, 6.78, 10.69], [10.88, 6.75, 5.24], [14.19, 14.15, 6.08], [12.02, 13.99, 5.33], [3.54, 2.23, 7.36], [9.13, 5.71, 13.28], [8.9, 10.48, 11.01], [6.62, 7.36, 6.48], [5.01, 13.66, 7.78], [3.89, 13.84, 14.02], [10.05, 4.91, 4.03], [3.04, 8.54, 7.72], [13.25, 2.41, 13.85], [3.12, 0.07, 10.81], [4.59, 10.31, 7.57], [7.29, 3.67, 8.63], [12.49, 1.41, 8.67], [1.01, 10.87, 5.23], [7.5, 9.87, 2.63], [5.98, 5.67, 10.73], [1.82, 2.27, 13.15], [1.14, 8.88, 10.66], [2.04, 5.86, 11.26], [3.95, 1.79, 1.56], [0.64, 10.87, 1.87], [7.7, 2.6, 0.44], [9.32, 11.89, 14.55], [5.17, 11.93, 10.93], [7.01, 14.66, 5.24], [4.23, 8.47, 12.97], [7.45, 0.95, 13.52], [9.51, 1.48, 10.24], [12.34, 5.42, 1.14], [13.86, 7.96, 3.87], [4.84, 0.17, 4.41], [7.76, 8.11, 8.41], [6.37, 0.28, 9.09], [11.53, 1.51, 2.58]], "Te": [[13.54, 0.19, 10.69], [9.86, 0.76, 12.63], [6.01, 9.53, 0.35], [8.61, 2.43, 6.8], [13.8, 9.42, 12.22], [14.51, 13.67, 14.04], [10.78, 7.07, 9.68], [9.01, 7.48, 0.37], [4.68, 6.18, 4.01], [1.26, 5.37, 8.8], [5.99, 8.21, 10.32], [1.83, 1.34, 9.02], [11.33, 3.15, 0.45], [5.11, 14.25, 1.74], [5.76, 9.56, 5.41], [0.77, 9.71, 7.46], [3.92, 11.97, 3.01], [2.59, 10.24, 12.2], [3.67, 4.85, 7.71], [1.77, 4.1, 1.58], [6.63, 5.15, 13.14], [13.2, 10.16, 0.68], [14.46, 12.52, 9.79], [10.04, 10.97, 6.58], [6.07, 3.87, 4.64], [3.46, 3.9, 11.88], [6.88, 12.04, 14.06]]}}, "density": {"method": "The volume that VASP's r²SCAN+rVV10 gave after the learned potential's quench.", "known_error": "It was about 4% under the measured density in 32 chalcogenide glasses and films.", "g_per_cm3": 4.73}, "thermal_conductivity": {"method": "Calculated by the harmonic theory of Allen and Feldman, in r²SCAN+rVV10 without spin, by our plane-wave PAW DFT code. That relaxed the cell's atoms again at its volume, to 0.003 eV/Å, and found its force constants by perturbation theory, at 300 eV and Γ. They were interpolated to 4×4×4 wavevectors, with the long-ranged forces of the Born charges. A mode's diffusivity sums its couplings to the others by the heat flux, and we gave that sum's delta function a Gaussian's standard deviation of 0.31 meV, which is four spacings of the lower half of the modes. The modes have Bose–Einstein statistics, and the structure is frozen at every temperature. Anharmonicity, the long free paths of sound waves, any electrons' heat and a film's interfaces are left out.", "known_error": "It usually reads low, and it failed its check on changes. For about 35 chalcogenide glasses and films at room temperature, it gave a median of about 0.75 of the measured value, and 0.6 to 1.15 for eight in ten. Most bulk selenides read about 0.7, as did Ge₂Sb₂Te₅, the best-measured film, while one laboratory's films and two Te-rich glasses mostly read high. It followed the changes among bulk Ge–Ga–Se glasses, but among like tellurides it did worse than assuming none. Other temperatures are unchecked, and many such glasses soften or crystallise below 600 K.", "cautions": ["Some of these results are doubtful; see the notes after them."], "at_300_k_w_per_m_k": 0.137, "along_x_y_and_z_at_300_k_w_per_m_k": [0.134, 0.138, 0.139], "by_temperature_w_per_m_k": {"100 K": 0.129, "150 K": 0.133, "200 K": 0.135, "250 K": 0.136, "300 K": 0.137, "400 K": 0.137, "500 K": 0.138, "600 K": 0.138}, "notes_on_the_results": {"cautions": ["In this cell, some interpolated modes away from Γ are imaginary, and are left out."]}}, "dielectric_response": {"method": "Perturbation theory in r²SCAN+rVV10 by our DFT code, on one shifted k-point, with the ions' part from the harmonic modes at Γ. One soft mode can dominate that part in a cell.", "known_error": "These weren't checked against measurements, and defect levels in a quenched cell's gap can inflate them. In 99 chalcogenide cells the electronic constant was a median 6% above that of a method in VASP, and the static one 9%. In this cell, the program warned that the k-points may be too few for this response.", "electronic_dielectric_constant": 10.8, "static_dielectric_constant": 18.9, "mean_born_charges_e": {"As": 1.75, "Se": -0.84, "Te": 0.94}}, "run_times": ["r²SCAN+rVV10 relaxation, perturbation theory with a field and Allen–Feldman sums in our DFT code (100 atoms): 3,301 s on 16 vCPUs (AMD EPYC)."]}